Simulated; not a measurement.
{"formula": "Ti4C2PS", "space_group": "P-6m2", "property": "optical response and colour of a metal", "method": {"name": "r²SCAN", "program": "dft", "known_error": "In our tests on 21 metals, its reflectance near 633 nm missed the measured one by 4 percentage points in the median, but by 19 to 28 in copper, TiN and AuAl₂, and in an earlier test by 38 in VN."}, "notes": ["The spectrum is that of independent particles, without local fields or spin–orbit coupling. The free electrons' damping isn't calculated, but taken as 0.1 eV. The transitions between bands are smeared by 0.1 eV, and their lifetimes, which would smooth peaks and dips, are left out.", "A reflectance is a flat surface's at normal incidence, and the colour is that of its mirror reflection in daylight. They and ε are means over polarisations. The film is free-standing and has that mean ε, and the sunlight is AM1.5G. The sphere is far smaller than the wavelength, and a value for a range is a mean over photon energy.", "The lowest plasmon is taken as the first energy at which ε₁ rises through zero with an ε₂ under 2, or under 5 if that zero is sharp. The strongest peak of energy loss can lie far higher. Over 8 eV ε₁ often grazes zero, so the plasmon can be many eV wide, and another zero could have counted. Its energy hasn't been tested against measurement."], "structure": {"cell": {"a": 3.195, "c": 11.335}, "sites": [["Ti", "2g", 0, 0, 0.3504], ["Ti", "2h", "1/3", "2/3", 0.1497], ["C", "2i", "2/3", "1/3", 0.2516], ["P", "1a", 0, 0, 0], ["S", "1d", "1/3", "2/3", 0.5]], "relaxed_in": "r²SCAN", "starting_structure": "a calculated one from the Open Quantum Materials Database"}, "values": {"unscreened_plasma_energy_of_free_electrons_eV": 3.52, "least_unscreened_plasma_energy_over_polarisations_eV": 2.73, "polarisation_of_plasmon_and_onset": "across c", "lowest_plasmon_eV": 9.79, "interband_onset_eV": null, "reflectance_percent": {"450 nm": 43, "550 nm": 45, "633 nm": 50, "650 nm": 49}, "permittivity_at_633_nm": {"ε1": 3.6, "ε2": 19}, "interband_ε2": {"0.5 eV": 25, "0.75 eV": 29, "1 eV": 28, "1.25 eV": 26, "1.5 eV": 21, "2 eV": 18, "3 eV": 12, "5 eV": 11}, "colour_CIELAB": {"L*": 74, "a*": 2, "b*": 3, "C*": 4}, "sunlight_absorbed_by_an_opaque_piece_percent": 49, "daylight_through_a_10_nm_film_percent": 28, "width_of_hyperbolic_range_eV": 0.0, "absorption_of_a_small_sphere_in_water_um2_per_um3": {"400 to 700 nm": 15, "700 to 1350 nm": 6.0}, "mean_interband_ε2_from_800_to_2500_nm": 26}, "ground_state": {"method": "r²SCAN", "program": "dft", "energy_above_hull_meV_per_atom": 11, "magnetic_order": "none"}, "notes_on_the_results": {"notes": ["The free electrons' plasma energy is 3.52 eV (3.9 across c and 2.7 along c). The plasmon is given for light polarised across c, where the crystal conducts best. That polarisation's ε₁ first rises through zero at 1.58 eV, but with an ε₂ of 16 that is too damped to count as a plasmon. The lowest zero that is sharp, or has little loss, is the plasmon at 9.79 eV.", "For light polarised across c, the ε₂ of the transitions between bands is already over 1 at 0.3 eV, the lowest energy that is looked at, so no onset is given. A clear window, in which it stays under 1 just above the plasmon, is looked for only where the plasmon lies under 5 eV.", "The absorption of a small sphere of it in water has no strong, clear peak between 0.5 and 5 eV, but rises to 43 μm² per μm³ by 5 eV. The sphere's plasmon needs ε₁ near −3.5 and a small ε₂.", "From 0.46 eV to 1.57 eV, ε₁ is negative for one polarisation and positive for another, and that is the widest of several such stretches. But to count as hyperbolic it has to be larger in size than ε₂ in both, and no such range is 0.05 eV wide. Within that stretch it comes nearest at 0.60 eV, where ε is −18 + 31i across c and 17 + 30i along c."]}, "run_times": {"this_property": ["r²SCAN single point with independent-particle optics (8 atoms, 784 k-points, 87 bands, k·p interpolation between the k-points): 62 s on 4 vCPUs (AMD EPYC)."]}}